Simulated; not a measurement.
{"formula": "La3Pd2Ge4", "space_group": "C2/m", "property": "electric field gradients and quadrupole couplings", "method": {"name": "r²SCAN", "program": "our DFT code", "known_error": "In our tests on 74 crystals, 83 quadrupole couplings of various elements lay typically 10% from the measured ones, and within 25% four times in five, though small ones can be far off."}, "notes": ["The gradients are for atoms at rest. Vzz is the tensor's principal value of largest size. A coupling is the size of eQVzz/h, for the isotope's tabulated quadrupole moment Q (Stone, IAEA, INDC(NDS)-0833, 2021). A site's number counts its element's sites in the structure's order.", "The gradient at Pd is what is left of large parts that cancel. In our repeats of gradients over 0.3 × 10²¹ V/m² that passed our other checks, our DFT code's and VASP's sizes differed by over a quarter at 3 of 36 sites of Pd and 12 of 55 of Pt."], "caution": "Some of these results are doubtful; see the notes after them.", "structure": {"cell": {"a": 11.464, "b": 4.339, "c": 8.606, "beta": 101.47}, "sites": [["La", "2a", 0, 0, 0], ["La", "4i", 0.3351, 0, 0.3353], ["Pd", "4i", 0.3915, 0, 0.7206], ["Ge", "4i", 0.0526, 0, 0.385], ["Ge", "4i", 0.2775, 0, 0.9357]], "relaxed_in": "r²SCAN", "starting_structure": "a calculated one from the Alexandria database"}, "values": {"sites": {"La1": {"Vzz_1e21_V_per_m2": 2.9, "asymmetry": 0.88, "Vzz_axis": "towards a neighbouring Ge", "isotope": "139La", "quadrupole_coupling_size_MHz": 14.5, "highest_NQR_line_MHz": 2.84}, "La2": {"Vzz_1e21_V_per_m2": -3.08, "asymmetry": 0.5, "Vzz_axis": "at 78° to its shortest bond (to Pd)", "isotope": "139La", "quadrupole_coupling_size_MHz": 15.4, "highest_NQR_line_MHz": 3.2}, "Pd": {"Vzz_1e21_V_per_m2": 11.5, "asymmetry": 0.07, "isotope": "105Pd", "quadrupole_coupling_size_MHz": 184, "highest_NQR_line_MHz": 55.0}, "Ge1": {"Vzz_1e21_V_per_m2": 6.44, "asymmetry": 0.24, "isotope": "73Ge", "quadrupole_coupling_size_MHz": 30.5, "highest_NQR_line_MHz": 5.06}, "Ge2": {"Vzz_1e21_V_per_m2": 10.9, "asymmetry": 0.5, "isotope": "73Ge", "quadrupole_coupling_size_MHz": 51.8, "highest_NQR_line_MHz": 8.46}}}, "ground_state": {"method": "r²SCAN", "program": "our DFT code", "energy_above_hull_meV_per_atom": 1, "magnetic_order": "none"}, "notes_on_the_results": {"notes": ["At Pd, Ge1 and Ge2, a coarser mesh of k-points may change the gradient by up to a quarter, or by 0.04 × 10²¹ V/m² where it is small.", "Where the asymmetry is near 1, Vzz's sign and axis say little."]}, "run_times": {"this_property": ["Our DFT code, r²SCAN single point with electric field gradients, 2 runs (9 atoms): 25 s (960 k-points) and 41 s (1,920 k-points) on 16 vCPUs (AMD EPYC)."]}}